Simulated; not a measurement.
{"formula": "Fe3Se4", "space_group": "C2/m", "property": "optical response and colour of a metal", "method": {"name": "r²SCAN", "program": "dft", "known_error": "In our tests on 21 metals, its reflectance near 633 nm missed the measured one by 4 percentage points in the median, but by 19 to 28 in copper, TiN and AuAl₂, and in an earlier test by 38 in VN."}, "notes": ["The spectrum is that of independent particles, without local fields or spin–orbit coupling. The free electrons' damping isn't calculated, but taken as 0.1 eV. The transitions between bands are smeared by 0.1 eV, and their lifetimes, which would smooth peaks and dips, are left out.", "A reflectance is a flat surface's at normal incidence, and the colour is that of its mirror reflection in daylight. They and ε are means over polarisations. The film is free-standing and has that mean ε, and the sunlight is AM1.5G. The sphere is far smaller than the wavelength, and a value for a range is a mean over photon energy.", "These are the figures of the magnetic order that is given, and can change much with that order. The plasma energy and colour can be far off if the moments are false. Local fields would change ε most for light polarised perpendicular to its layers.", "The lowest plasmon is taken as the first energy at which ε₁ rises through zero with an ε₂ under 2, or under 5 if that zero is sharp. The strongest peak of energy loss can lie far higher. Over 8 eV ε₁ often grazes zero, so the plasmon can be many eV wide, and another zero could have counted. Its energy hasn't been tested against measurement.", "The remaining notes are on the crystal's structure and ground state.", "A real form can lie above another if it is made at high pressure or temperature. DFT can also misrank two forms, as r²SCAN puts rutile above anatase, and hcp Co above bcc.", "Without a U, r²SCAN can turn an insulating sulfide or selenide with moments into a metal, as r²SCAN did GaV₄S₈ in our tests, though most such metals had no gap in HSE06 either.", "r²SCAN can give a metal moments that are too large, or that the real one lacks, and can choose the wrong order."], "caution": "The crystal's structure or ground state is in some doubt; see the notes after the results.", "values": {"unscreened_plasma_energy_of_free_electrons_eV": 2.61, "least_unscreened_plasma_energy_over_polarisations_eV": 0.26, "polarisation_of_plasmon_and_onset": "in the direction in which the crystal conducts best", "lowest_plasmon_eV": 19.92, "interband_onset_eV": null, "reflectance_percent": {"450 nm": 37, "550 nm": 45, "633 nm": 44, "650 nm": 44}, "permittivity_at_633_nm": {"ε1": 3.0, "ε2": 13}, "interband_ε2": {"0.5 eV": 38, "0.75 eV": 16, "1 eV": 18, "1.25 eV": 15, "1.5 eV": 13, "2 eV": 13, "3 eV": 7.5, "5 eV": 4.8}, "colour_CIELAB": {"L*": 72, "a*": -1, "b*": 8, "C*": 9}, "sunlight_absorbed_by_an_opaque_piece_percent": 55, "daylight_through_a_10_nm_film_percent": 39, "width_of_hyperbolic_range_eV": 0.0, "absorption_of_a_small_sphere_in_water_um2_per_um3": {"400 to 700 nm": 20, "700 to 1350 nm": 6.4}, "mean_interband_ε2_from_800_to_2500_nm": 18}, "structure": {"cell": {"a": 15.115, "b": 3.329, "c": 7.09, "beta": 127.7}, "sites": [["Fe", "2a", 0, 0, 0], ["Fe", "4i", 0.2359, 0, 0.3343], ["Se", "4i", 0.1156, 0, 0.4638], ["Se", "4i", 0.3733, 0, -0.0035]], "relaxed_in": "r²SCAN", "starting_structure": "a measured one from the Crystallography Open Database"}, "ground_state": {"method": "r²SCAN", "program": "dft", "energy_above_hull_meV_per_atom": 85, "magnetic_order": "antiferromagnetic", "kind_of_order_is_decided_in_this_method": false}, "notes_on_the_results": {"notes": ["The free electrons' plasma energy is 2.61 eV (3.3 at 60° from a, 3.1 along b and 0.3 at 22° from c). The plasmon is given for light polarised in the direction in which the crystal conducts best. That polarisation's ε₁ first rises through zero at 0.89 eV, but with an ε₂ of 20 that is too damped to count as a plasmon. The lowest zero that is sharp, or has little loss, is the plasmon at 19.92 eV.", "For light polarised in the direction in which the crystal conducts best, the ε₂ of the transitions between bands is already over 1 at 0.3 eV, the lowest energy that is looked at, so no onset is given. A clear window, in which it stays under 1 just above the plasmon, is looked for only where the plasmon lies under 5 eV.", "At 633 nm, by axis, ε is −3.0 + 15i along b, 2.9 + 15i at 50° from c and 8.9 + 7.6i at 13° from a. Depending on the polarisation, the reflectance runs from 33 to 54%, a contrast of 21 points.", "The absorption of a small sphere of it in water has no strong, clear peak between 0.5 and 5 eV, but rises to 60 μm² per μm³ by 5 eV. The sphere's plasmon needs ε₁ near −3.5 and a small ε₂.", "From 0.3 eV, the lowest energy that is looked at, to 2.61 eV, ε₁ is negative for one polarisation and positive for another, and that is the widest of several such stretches. But to count as hyperbolic it has to be larger in size than ε₂ in both, and no such range is 0.05 eV wide. Within that stretch it comes nearest at 0.30 eV, where ε is −74 + 76i at 61° from a and 12 + 5.2i at 23° from c.", "The remaining notes are on the crystal's structure and ground state.", "The crystal's relaxation moved far from the starting structure.", "Its volume ends 14% larger and its cell's a ends 19% longer than in the measured structure from which it began, which is beyond the usual error.", "Another structure of this formula, one built by analogy with a form of Co₃Se₄, in space group Fd-3m, lies 28 meV per atom below the crystal.", "Another structure of this formula, a measured one (COD 1527086) in space group C2/m too but with its atoms arranged differently, lies 11 meV per atom above the crystal.", "The magnetic order is undecided, since the lowest states are too close to rank with confidence."]}, "run_times": {"this_property": ["r²SCAN single point with independent-particle optics (14 atoms, 384 k-points, 111 empty bands, spin-polarised): 10 h on 16 vCPUs (AMD EPYC)."]}}